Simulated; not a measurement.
{"material": "Sn(100) on Ta-ended TaB₂(0001) (aluminium diboride structure)", "family": "metal films on borides", "design": {"metal": "Sn(100)", "substrate": "TaB2(0001):Ta"}, "interface": "Sn(100) on Ta-ended TaB₂(0001) (aluminium diboride structure)", "metal_structure": "β-tin", "model": "A clean film on a clean face, at 0 K. It is strained to a common cell with at least six of its atoms to a layer, and never to a smaller one or a multiple of that, even where the two lattices match, so it usually meets the face at many different sites. The work of adhesion is the work to part them, or twice the metal's surface energy if that is less. The contact angle follows from it by the Young–Dupré equation.", "method": "r²SCAN+rVV10 with PAW at 450 eV, in the DFT code. The learned potential PET-MAD searched for the face's reconstruction and the film's placing, and DFT relaxed the lowest that it found, with the ceramic's lower half held and the film's outer layers rigid. There is no dipole correction. Each material's crystal and surface energy, and an insulator's band edges, were calculated once beforehand, and aren't among this design's timed runs.", "check_against_measurements": {"summary": "The work of adhesion was compared with published wetting, mostly read at second hand (Samsonov 1973, Passerone 2006 and 2007, and others). Nearly all is of liquid drops, whose works were divided by 0.78, the median ratio of the liquids' measured tensions to the calculated surface energies. On 18 pairs, changes were 1.21 J/m² off, against 1.36 for predicting none. All 18 were calculated to wet fully, though 13 were measured at over 90°, perhaps on oxidised faces. Each value is then twice the metal's surface energy, whatever the substrate. With one disputed pair, Cu on TiB₂, the method is no better than predicting no change. The height is unchecked. Those pairs are all on TiB₂, ZrB₂ and HfB₂, so the other borides are unchecked, as are films of Sb, Bi and compounds.", "properties": {"work of adhesion": {"bar": "missed, with an error in a change of 1.21 J/m² where at most 0.45 was allowed, and 55% of signs right where 80% were needed", "least_change_taken_as_resolved": "1.3 J/m²"}}}, "known_limit": "The work to part is the strained film's, while the metal's surface energy is the unstrained one. The contact angle, the cap on the work of adhesion and any interface energy therefore mix the two, and may be biased where the strain changes the film's area by over 5%, as it does in this cell. The size of that bias wasn't calculated.", "caution": "Some of these results are doubtful; see the notes after them.", "work_of_adhesion_J_per_m2": 1.19, "work_to_part_J_per_m2": 3.38, "work_to_part_before_sides_relax_J_per_m2": 3.76, "work_to_part_by_PET_MAD_J_per_m2": 2.59, "contact_angle_degrees": 0, "metal_surface_energy_J_per_m2": 0.59, "ceramic_surface_energy_mean_of_both_faces_J_per_m2": 2.98, "first_layer_above_highest_ceramic_atom_angstrom": 2.3, "first_layer_to_nearest_ceramic_atom": {"Sn–B": {"least_angstrom": 3.9, "mean_angstrom": 3.92}, "Sn–Ta": {"least_angstrom": 2.82, "mean_angstrom": 2.87}}, "area_angstrom2": 99.0, "film_principal_strains": [0.052, 0.0166], "angle_as_laid_between_film_shortest_in_plane_bond_and_face_shortest_repeat_degrees": 14.6, "k_mesh": [4, 2, 1], "structure_relaxed_by_PET_MAD": {"cell_angstrom": [[-6.172, 0.0, 0.0], [0.0, -16.037, 0.0], [0.0, 0.0, 30.394]], "elements": ["B", "B", "B", "B", "B", "B", "B", "B", "B", "B", "B", "B", "B", "B", "B", "B", "B", "B", "B", "B", "B", "B", "B", "B", "Ta", "Ta", "Ta", "Ta", "Ta", "Ta", "Ta", "Ta", "Ta", "Ta", "Ta", "Ta", "B", "B", "B", "B", "B", "B", "B", "B", "B", "B", "B", "B", "B", "B", "B", "B", "B", "B", "B", "B", "B", "B", "B", "B", "Ta", "Ta", "Ta", "Ta", "Ta", "Ta", "Ta", "Ta", "Ta", "Ta", "Ta", "Ta", "B", "B", "B", "B", "B", "B", "B", "B", "B", "B", "B", "B", "B", "B", "B", "B", "B", "B", "B", "B", "B", "B", "B", "B", "Ta", "Ta", "Ta", "Ta", "Ta", "Ta", "Ta", "Ta", "Ta", "Ta", "Ta", "Ta", "Sn", "Sn", "Sn", "Sn", "Sn", "Sn", "Sn", "Sn", "Sn", "Sn", "Sn", "Sn", "Sn", "Sn", "Sn", "Sn", "Sn", "Sn", "Sn", "Sn", "Sn", "Sn", "Sn", "Sn", "Sn", "Sn", "Sn", "Sn", "Sn", "Sn", "Sn", "Sn", "Sn", "Sn", "Sn", "Sn", "Sn", "Sn", "Sn", "Sn"], "positions_angstrom": [[-4.63, -11.582, 5.5], [-1.544, -11.582, 5.5], [-3.087, -8.909, 5.5], [-4.63, -6.236, 5.5], [-0.0, -8.909, 5.5], [-1.544, -6.236, 5.5], [-3.087, -3.564, 5.5], [-4.63, -0.891, 5.5], [-0.0, -3.564, 5.5], [-1.544, -0.891, 5.5], [-3.087, -14.255, 5.5], [-0.0, -14.255, 5.5], [-3.086, -12.473, 5.5], [-6.172, -12.473, 5.5], [-1.543, -9.8, 5.5], [-3.086, -7.128, 5.5], [-4.629, -9.8, 5.5], [-6.172, -7.128, 5.5], [-1.543, -4.455, 5.5], [-3.086, -1.782, 5.5], [-4.629, -4.455, 5.5], [-6.172, -1.782, 5.5], [-1.543, -15.146, 5.5], [-4.629, -15.146, 5.5], [-4.629, -13.364, 7.149], [-1.543, -13.364, 7.149], [-3.086, -10.691, 7.149], [-4.629, -8.018, 7.149], [0.0, -10.691, 7.149], [-1.543, -8.018, 7.149], [-3.086, -5.346, 7.149], [-4.629, -2.673, 7.149], [0.0, -5.346, 7.149], [-1.543, -2.673, 7.149], [-3.086, -0.0, 7.149], [-0.0, -0.0, 7.149], [-4.629, -11.582, 8.772], [-1.543, -11.582, 8.772], [-3.086, -8.909, 8.772], [-4.629, -6.236, 8.772], [0.0, -8.909, 8.772], [-1.543, -6.236, 8.772], [-3.086, -3.564, 8.772], [-4.629, -0.891, 8.772], [0.0, -3.564, 8.772], [-1.543, -0.891, 8.772], [-3.086, -14.255, 8.772], [0.0, -14.255, 8.772], [-3.086, -12.473, 8.772], [-0.0, -12.473, 8.772], [-1.543, -9.8, 8.772], [-3.086, -7.127, 8.772], [-4.629, -9.8, 8.772], [-0.0, -7.127, 8.772], [-1.543, -4.455, 8.772], [-3.086, -1.782, 8.772], [-4.629, -4.455, 8.772], [-0.0, -1.782, 8.772], [-1.543, -15.146, 8.772], [-4.629, -15.146, 8.772], [-4.629, -13.361, 10.429], [-1.541, -13.361, 10.429], [-3.084, -10.696, 10.421], [-4.628, -8.018, 10.409], [0.002, -10.696, 10.418], [-1.543, -8.017, 10.409], [-3.085, -5.339, 10.42], [-4.629, -2.674, 10.429], [0.001, -5.339, 10.42], [-1.543, -2.674, 10.43], [-3.085, 0.001, 10.428], [0.002, 0.0, 10.429], [-4.627, -11.579, 12.085], [-1.537, -11.579, 12.083], [-3.085, -8.906, 12.056], [-4.626, -6.232, 12.068], [0.002, -8.906, 12.047], [-1.545, -6.231, 12.067], [-3.086, -3.567, 12.105], [-4.63, -0.895, 12.093], [0.0, -3.564, 12.1], [-1.54, -0.895, 12.093], [-3.085, -14.245, 12.088], [0.001, -14.244, 12.089], [-3.084, -12.468, 12.098], [-6.17, -12.464, 12.105], [-1.538, -9.799, 12.065], [-3.086, -7.124, 12.052], [-4.627, -9.8, 12.067], [-6.172, -7.124, 12.054], [-1.545, -4.452, 12.087], [-3.086, -1.788, 12.086], [-4.626, -4.452, 12.086], [-6.173, -1.786, 12.092], [-1.541, -15.137, 12.093], [-4.629, -15.137, 12.093], [-4.627, -13.358, 13.672], [-1.543, -13.358, 13.67], [-3.073, -10.682, 13.614], [-4.631, -8.018, 13.591], [0.007, -10.655, 13.644], [-1.542, -8.015, 13.59], [-3.081, -5.372, 13.655], [-4.628, -2.674, 13.675], [0.005, -5.352, 13.612], [-1.546, -2.673, 13.675], [-3.083, -16.042, 13.617], [0.003, -16.027, 13.63], [-9.293, -17.665, 16.019], [-7.662, -20.651, 16.072], [-9.27, -23.623, 15.951], [-10.747, -27.434, 16.026], [-9.287, -30.512, 16.018], [-6.208, -17.612, 16.037], [-4.655, -20.648, 16.062], [-6.186, -24.45, 15.966], [-7.695, -27.453, 16.071], [-6.2, -30.389, 16.042], [-6.284, -17.545, 19.056], [-6.37, -20.778, 19.23], [-6.27, -24.007, 18.891], [-6.454, -27.148, 19.254], [-6.283, -30.408, 19.07], [-9.371, -17.579, 19.012], [-9.461, -20.754, 18.985], [-9.357, -23.943, 18.892], [-9.563, -27.186, 18.913], [-9.366, -30.358, 19.008], [-9.408, -18.454, 21.961], [-9.408, -21.661, 21.961], [-9.408, -24.869, 21.961], [-9.408, -28.076, 21.961], [-9.408, -31.283, 21.961], [-6.322, -19.256, 21.961], [-6.322, -22.463, 21.961], [-6.322, -25.67, 21.961], [-6.322, -28.878, 21.961], [-6.322, -32.085, 21.961], [-6.322, -16.85, 24.894], [-6.322, -20.058, 24.894], [-6.322, -23.265, 24.894], [-6.322, -26.472, 24.894], [-6.322, -29.68, 24.894], [-9.408, -17.652, 24.894], [-9.408, -20.86, 24.894], [-9.408, -24.067, 24.894], [-9.408, -27.274, 24.894], [-9.408, -30.482, 24.894]]}, "structure_relaxed_by_DFT": {"cell_angstrom": [[-6.172, 0.0, 0.0], [0.0, -16.037, 0.0], [0.0, 0.0, 30.394]], "elements": ["B", "B", "B", "B", "B", "B", "B", "B", "B", "B", "B", "B", "B", "B", "B", "B", "B", "B", "B", "B", "B", "B", "B", "B", "Ta", "Ta", "Ta", "Ta", "Ta", "Ta", "Ta", "Ta", "Ta", "Ta", "Ta", "Ta", "B", "B", "B", "B", "B", "B", "B", "B", "B", "B", "B", "B", "B", "B", "B", "B", "B", "B", "B", "B", "B", "B", "B", "B", "Ta", "Ta", "Ta", "Ta", "Ta", "Ta", "Ta", "Ta", "Ta", "Ta", "Ta", "Ta", "B", "B", "B", "B", "B", "B", "B", "B", "B", "B", "B", "B", "B", "B", "B", "B", "B", "B", "B", "B", "B", "B", "B", "B", "Ta", "Ta", "Ta", "Ta", "Ta", "Ta", "Ta", "Ta", "Ta", "Ta", "Ta", "Ta", "Sn", "Sn", "Sn", "Sn", "Sn", "Sn", "Sn", "Sn", "Sn", "Sn", "Sn", "Sn", "Sn", "Sn", "Sn", "Sn", "Sn", "Sn", "Sn", "Sn", "Sn", "Sn", "Sn", "Sn", "Sn", "Sn", "Sn", "Sn", "Sn", "Sn", "Sn", "Sn", "Sn", "Sn", "Sn", "Sn", "Sn", "Sn", "Sn", "Sn"], "positions_angstrom": [[-4.63, -11.582, 5.5], [-1.544, -11.582, 5.5], [-3.087, -8.909, 5.5], [-4.63, -6.236, 5.5], [-0.0, -8.909, 5.5], [-1.544, -6.236, 5.5], [-3.087, -3.564, 5.5], [-4.63, -0.891, 5.5], [-0.0, -3.564, 5.5], [-1.544, -0.891, 5.5], [-3.087, -14.255, 5.5], [-0.0, -14.255, 5.5], [-3.086, -12.473, 5.5], [-6.172, -12.473, 5.5], [-1.543, -9.8, 5.5], [-3.086, -7.128, 5.5], [-4.629, -9.8, 5.5], [-6.172, -7.128, 5.5], [-1.543, -4.455, 5.5], [-3.086, -1.782, 5.5], [-4.629, -4.455, 5.5], [-6.172, -1.782, 5.5], [-1.543, -15.146, 5.5], [-4.629, -15.146, 5.5], [-4.629, -13.364, 7.149], [-1.543, -13.364, 7.149], [-3.086, -10.691, 7.149], [-4.629, -8.018, 7.149], [0.0, -10.691, 7.149], [-1.543, -8.018, 7.149], [-3.086, -5.346, 7.149], [-4.629, -2.673, 7.149], [0.0, -5.346, 7.149], [-1.543, -2.673, 7.149], [-3.086, -0.0, 7.149], [0.0, -0.0, 7.149], [-4.629, -11.582, 8.772], [-1.543, -11.582, 8.772], [-3.086, -8.909, 8.772], [-4.629, -6.236, 8.772], [0.0, -8.909, 8.772], [-1.543, -6.236, 8.772], [-3.086, -3.564, 8.772], [-4.629, -0.891, 8.772], [0.0, -3.564, 8.772], [-1.543, -0.891, 8.772], [-3.086, -14.255, 8.772], [0.0, -14.255, 8.772], [-3.086, -12.473, 8.772], [0.0, -12.473, 8.772], [-1.543, -9.8, 8.772], [-3.086, -7.127, 8.772], [-4.629, -9.8, 8.772], [0.0, -7.127, 8.772], [-1.543, -4.455, 8.772], [-3.086, -1.782, 8.772], [-4.629, -4.455, 8.772], [0.0, -1.782, 8.772], [-1.543, -15.146, 8.772], [-4.629, -15.146, 8.772], [-4.631, -13.362, 10.421], [-1.545, -13.362, 10.421], [-3.084, -10.692, 10.41], [-4.63, -8.017, 10.404], [0.002, -10.692, 10.413], [-1.543, -8.017, 10.403], [-3.085, -5.343, 10.415], [-4.632, -2.674, 10.422], [0.002, -5.343, 10.41], [-1.545, -2.674, 10.421], [-3.086, 0.0, 10.416], [-0.0, 0.001, 10.415], [-4.627, -11.576, 12.084], [-1.54, -11.575, 12.085], [-3.085, -8.907, 12.057], [-4.625, -6.236, 12.073], [0.001, -8.908, 12.059], [-1.54, -6.237, 12.072], [-3.09, -3.568, 12.105], [-4.631, -0.893, 12.09], [-0.003, -3.568, 12.099], [-1.544, -0.892, 12.088], [-3.089, -14.242, 12.09], [-0.004, -14.241, 12.088], [-3.088, -12.466, 12.095], [-6.175, -12.466, 12.102], [-1.537, -9.798, 12.07], [-3.085, -7.125, 12.06], [-4.626, -9.797, 12.069], [-6.171, -7.126, 12.06], [-1.542, -4.458, 12.088], [-3.091, -1.793, 12.089], [-4.627, -4.459, 12.089], [-6.176, -1.792, 12.09], [-1.544, -15.141, 12.088], [-4.63, -15.141, 12.087], [-4.637, -13.362, 13.67], [-1.552, -13.359, 13.676], [-3.078, -10.675, 13.624], [-4.633, -8.019, 13.598], [0.012, -10.663, 13.645], [-1.544, -8.017, 13.599], [-3.076, -5.371, 13.65], [-4.641, -2.67, 13.679], [0.006, -5.358, 13.629], [-1.55, -2.668, 13.673], [-3.086, -16.037, 13.619], [-0.0, -16.03, 13.619], [-9.347, -17.697, 15.992], [-7.658, -20.706, 15.986], [-9.264, -23.836, 15.954], [-10.726, -27.404, 15.978], [-9.352, -30.485, 15.987], [-6.265, -17.618, 16.002], [-4.616, -20.765, 15.986], [-6.179, -24.314, 15.966], [-7.689, -27.342, 15.988], [-6.263, -30.413, 16.0], [-6.561, -17.613, 18.964], [-7.196, -20.814, 18.973], [-6.564, -24.009, 18.946], [-7.213, -27.234, 18.969], [-6.55, -30.385, 18.967], [-9.633, -17.417, 18.906], [-10.293, -20.587, 18.92], [-9.649, -23.802, 18.865], [-10.292, -27.042, 18.9], [-9.644, -30.267, 18.902], [-9.85, -18.513, 21.764], [-9.85, -21.72, 21.764], [-9.85, -24.927, 21.764], [-9.85, -28.134, 21.764], [-9.85, -31.342, 21.764], [-6.764, -19.314, 21.764], [-6.764, -22.522, 21.764], [-6.764, -25.729, 21.764], [-6.764, -28.936, 21.764], [-6.764, -32.144, 21.764], [-6.764, -16.909, 24.697], [-6.764, -20.116, 24.697], [-6.764, -23.324, 24.697], [-6.764, -26.531, 24.697], [-6.764, -29.738, 24.697], [-9.85, -17.711, 24.697], [-9.85, -20.918, 24.697], [-9.85, -24.125, 24.697], [-9.85, -27.333, 24.697], [-9.85, -30.54, 24.697]]}, "work_of_adhesion_is_capped": "The calculated work to part is larger than the metal's own work of cohesion, so the work of adhesion is the latter. The work to part is the interface's, and a margin of under about 0.1 J/m² doesn't settle which would break first.", "notes_on_the_results": {"warnings": ["The first layer's atoms have moved sideways against one another by 1.0 Å in rms, so that layer has turned or rearranged under the rest of the film, and the results are for that structure. In PET-MAD this placing takes 2.59 J/m² to part, against a median of 2.52 for all 16."]}, "run_times": ["search of a film's placings with PET-MAD (148 atoms): 111 s on 16 vCPUs (AMD EPYC).", "r²SCAN+rVV10 relaxation of a slab, 6 runs (40 to 148 atoms): 53 to 743 s each on 16 vCPUs (AMD EPYC, Intel Xeon)."]}